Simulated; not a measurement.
{"formula": "La3Ag4Sn2Ge2", "space_group": "Immm", "property": "plasma frequency and Fermi velocity", "method": {"name": "r²SCAN", "program": "The DFT code and BoltzTraP2 26.3.1", "known_error": "In our tests on 28 metals, its plasma frequencies missed the measured ones by 13% in the median and were mostly too high, most of all in the magnets Fe and FeSn, at 1.7 and 2.6 times the measured."}, "notes": ["BoltzTraP2 interpolated the bands from 965 irreducible k-points. The sums over the Fermi surface are at 300 K, without spin–orbit coupling. The plasma frequency is Drude's, unscreened. All electrons are taken to have one mean free path λ, which isn't calculated. Correlations that make electrons heavier are left out."], "structure": {"cell": {"a": 4.661, "b": 7.229, "c": 15.484}, "sites": [["La", "2a", 0, 0, 0], ["La", "4j", 0.5, 0, 0.3732], ["Ag", "8l", 0, 0.307, 0.3401], ["Sn", "4i", 0, 0, 0.217], ["Ge", "4h", 0, 0.1775, 0.5]], "relaxed_in": "r²SCAN", "starting_structure": "a calculated one from the Open Quantum Materials Database"}, "values": {"plasma_frequency_eV": 2.61, "rms_fermi_velocity_1e5_m_per_s": 4.99, "resistivity_times_mean_free_path_1e-16_ohm_m2": 39.0, "lowest_plasma_frequency_eV": 1.92, "highest_plasma_frequency_eV": 3.45, "resistivity_times_mean_free_path_along_best_axis_1e-16_ohm_m2": 24.5, "resistivity_times_mean_free_path_along_worst_axis_1e-16_ohm_m2": 66.1}, "ground_state": {"method": "r²SCAN", "program": "dft", "energy_above_hull_meV_per_atom": 0, "magnetic_order": "none"}, "notes_on_the_results": {"notes": ["The plasma frequency is 3.45 eV along a, 2.18 along b and 1.92 along c, with a root mean square of 2.61. On their own k-mesh, these sums have 0.25 states per eV and atom at the Fermi level.", "The resistivity times λ is 24.5 × 10⁻¹⁶ Ω m² along a, 47.6 along b and 66.1 along c, with a harmonic mean of 39.0."]}, "run_times": {"this_property": ["r²SCAN single point with band energies, 7 runs (11 atoms, 200 k-points): from 12 s (bands at 65 k-points) to 43 s (bands at 965 k-points) on 16 vCPUs (AMD EPYC), summing to 2.9 min.", "BoltzTraP2, band interpolation and Boltzmann transport, 4 runs (11 atoms): from 3 s (4 bands, 65 irreducible k-points) to 7 s (5 bands, 965 irreducible k-points) on 4 vCPUs (AMD EPYC), summing to 17 s.", "Together these used 48 vCPU-minutes."]}}